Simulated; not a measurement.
{"formula": "RuIr2", "space_group": "Immm", "property": "band gap", "method": {"name": "HSE06, without phonons or spin–orbit coupling", "program": "dft", "known_error": "In our tests HSE06 closed several narrow gaps, of up to 0.3 eV, and an optical one of 0.75 eV. A zero can also be false where the real crystal has a lower symmetry."}, "values": {"band_gap_eV": 0.0, "band_gap_with_spin_orbit_eV": null}, "structure": {"cell": {"a": 2.701, "b": 3.823, "c": 8.114}, "sites": [["Ru", "2a", 0, 0, 0], ["Ir", "4i", 0, 0, 0.3348]], "relaxed_in": "r²SCAN", "starting_structure": "a calculated one from the Alexandria database"}, "ground_state": {"method": "r²SCAN", "program": "dft", "energy_above_hull_meV_per_atom": 7, "band_gap_eV": 0.0, "band_gap_with_spin_orbit_eV": 0.0, "magnetic_order": "none"}, "notes_on_the_results": {"notes": ["HSE06 with spin–orbit coupling wasn't run, since so plain a metal would have no gap with it either."]}, "run_times": {"this_property": ["HSE06 single point with band energies (3 atoms, 384 k-points, bands at 7 k-points): 7 s on 16 vCPUs (AMD EPYC)."]}}